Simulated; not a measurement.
{"formula": "KZnPuCl6", "space_group": "P-31c", "property": "refractive index and optical absorption", "method": {"name": "r²SCAN+rVV10 by independent particles, moved to HSE06's gap, without excitons, local fields, phonons or spin–orbit coupling", "program": "dft", "known_error": "We have no test on magnets, and in our tests on 54 other crystals with direct gaps over 1.2 eV, it missed the refractive index measured below the gap by 3% on average."}, "notes": ["Spin–orbit coupling, which is left out, splits a partly filled f shell, and may change the gap and this spectrum markedly.", "The onsets share the error of HSE06's gap. We have no test on such magnets, and in our tests on four magnetic dioxides of actinides HSE06 missed the measured gap by 0.3 eV on average.", "The remaining notes are on the crystal's structure and ground state.", "A partly filled 5f shell has several states in r²SCAN, and a calculation can end in one that is up to 0.1 eV per atom above the lowest, with another gap and another ranking of the magnetic orders.", "r²SCAN puts the filled 5f levels of plutonium too high and the empty ones too low, so the real gap may be much wider than r²SCAN's, as it was by 1.5 to 2 eV in our tests of three dioxides.", "With spin–orbit coupling a gap in r²SCAN+rVV10 is usually too narrow, so it needn't be nearer the real one than the gap without.", "r²SCAN+rVV10 can choose the wrong magnetic order, or give one to a crystal that really has none."], "caution": "Some of these results are doubtful; see the notes after them.", "structure": {"cell": {"a": 6.783, "c": 12.966}, "sites": [["K", "2b", 0, 0, 0], ["Zn", "2c", "1/3", "2/3", 0.25], ["Pu", "2d", "2/3", "1/3", 0.25], ["Cl", "12i", 0.0289, 0.3818, 0.1385]], "relaxed_in": "r²SCAN+rVV10", "starting_structure": "a calculated one from the Alexandria database"}, "values": {"refractive_index_at_long_wavelengths": 1.66, "electronic_permittivity": 2.76, "refractive_index_at_589_nm": 1.68, "refractive_index_at_589_nm_by_polarisation": {"across c": 1.69, "along c": 1.65}, "birefringence_at_long_wavelengths": 0.04, "birefringence_at_589_nm": 0.044, "abbe_number": 51, "onset_of_direct_absorption_at_1_per_μm_eV": 5.45, "onset_above_band_gap_eV": 1.85, "onset_of_direct_absorption_at_10_per_μm_eV": 6.18, "direct_absorption_at_589_nm_per_μm": 0, "efficiency_of_an_ideal_solar_cell_0.5_μm_thick_by_direct_absorption_percent": 0.1}, "ground_state": {"method": "r²SCAN+rVV10", "program": "dft", "energy_above_hull_meV_per_atom": 67, "magnetic_order": "ferromagnetic", "kind_of_order_is_decided_in_this_method": false}, "notes_on_the_results": {"notes": ["Every transition is moved up by 2.56 eV, which makes the least direct gap 3.66 eV, as in HSE06. The band gap in HSE06 is 3.60 eV, and without phonons nothing is absorbed between the two.", "The transition across r²SCAN+rVV10's least direct gap, at M, is forbidden or nearly so: its Kane energy 2|p|²/m is under 0.01 eV. No transition at that point up to 3.0 eV higher has a mean Kane energy of 1 eV.", "Direct absorption that is under 1 per μm, but can still matter in a thick piece, begins at the least direct gap of 3.66 eV.", "Some polarisation reaches 1 per μm at 3.99 eV, but from 4.06 to 5.32 eV none does, and only at 5.50 eV do they all. By axis, it is first reached at 4.01 eV across c and 5.45 eV along c. In between, the strongest absorption falls back to 0.00 per μm, at 4.85 eV.", "Up to 11 eV, the mean ε₂, smoothed by 0.1 eV, has peaks of 1.1 at 6.4 eV, 0.72 at 7.2 eV, 1.8 at 8.4 eV and 3.8 at 10.2 eV.", "The shift exceeds the gap that it corrects, so the strength of the absorption near the edge is uncertain. Where that absorption is strong, the index is uncertain too, even at long wavelengths. In a magnet one shift for all transitions is crude, and those within an ion's own shell, which colour many such crystals, are missing. Its magnetic order, with its orbitals, has less symmetry than the given structure, and so adds to any difference between polarisations. Domains, or warmth, would average that part out. With Pu, spin–orbit coupling could lower the edge by anything from almost nothing to about 1.2 eV, and no value from this spectrum is corrected for that. If p, d or f levels of Pu form a band edge, spin–orbit coupling mixes them, which can brighten a weak or forbidden transition, though not one that parity forbids, and can shrink the spread between polarisations. r²SCAN+rVV10 misplaces the f levels of Pu, so the transitions from or to them are unreliable.", "The order of its spins splits polarisations that the given structure makes alike, so the spread of the onsets is unsure, and the birefringence may owe something to that order.", "A weaker band lies below the main absorption, and the onset at 1 per μm may be either's.", "The remaining notes are on the crystal's structure and ground state.", "The ground state's moments on plutonium are the spins alone, without the orbital moments that spin–orbit coupling brings. The real moments on plutonium, and their order, may be quite different, or they may vanish.", "A distortion to a lower symmetry strains the crystal by up to 0.2% and shifts atoms by up to 0.02 Å, which is averaged out in the structure that is given."]}, "run_times": {"this_property": ["HSE06 single point with band energies (18 atoms, 18 k-points, bands at 4 k-points, spin-polarised): 8.6 min on 16 vCPUs (Intel Xeon).", "HSE06 single point with band energies (18 atoms, 18 k-points, bands at 4 k-points, spin-polarised): 6.5 min on 32 vCPUs (Intel Xeon).", "PBEsol+U single point, 2 runs (18 atoms, 9 k-points, spin-polarised): 26 to 66 s each on 4 vCPUs (Intel Xeon).", "PBEsol+U search for the lowest filling of the orbitals (18 atoms, 9 k-points, spin-polarised, light settings): 2.0 min on 4 vCPUs (Intel Xeon).", "r²SCAN+rVV10 single point with independent-particle optics, 2 runs (18 atoms, 75 k-points, spin-polarised): 3.4 min (1 k-point for the optics, 53 empty bands) and 18 min (116 empty bands, k·p interpolation between the k-points) on 16 vCPUs (Intel Xeon).", "Together these used 12 vCPU-hours."]}}